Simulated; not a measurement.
{"formula": "Sb2Te3", "space_group": "R-3m", "property": "point defect", "of": {"defect": "As on Te's site", "site": ["Te", "6c", 0, 0, 0.2148]}, "method": {"name": "r²SCAN+rVV10 supercell at one k-point, searched from several starting structures in PBEsol, corrected for its size, and set against HSE06's band edges, with the energies of the states that are stable or nearly so from a larger supercell of 95 atoms", "program": "VASP 6.6.1, with our DFT code for the band edges and the permittivity, and pydefect 0.10.1 for the correction", "known_error": "Twenty-four acceptors' levels were 0.26 eV from measured ones on average, and mostly too deep; formation energies were 0.5 eV off for Schottky and Frenkel pairs, nearly all in halides, and a like calculation of neutral oxygen vacancies was 0.8 eV off; those tests had no larger supercell, with which 21 acceptors' error fell from 0.22 to 0.16 eV."}, "notes": ["Only the nearest neighbours are listed, so longer bonds may be left out. An element's sites are numbered in the order in which the structure lists them.", "The remaining notes are on the crystal's structure and ground state.", "The ground state's two gaps alone don't show whether spin–orbit coupling has inverted the bands.", "Without spin–orbit coupling, a narrow gap in r²SCAN+rVV10 of a compound of Sb, Te, Hg or Tl can be too wide as well as too narrow.", "With spin–orbit coupling a gap in r²SCAN+rVV10 is usually too narrow, unless the bands are inverted, so it needn't be nearer the real one than the gap without."], "caution": "Some of these results are doubtful; see the notes after them.", "values": {"host_band_gap_eV": 0.43, "stable_charges": [0, -1], "transition_levels": [{"charges": "0/-1", "above_valence_band_eV": 0.0, "below_conduction_band_eV": 0.43, "kind": "shallow acceptor"}], "formation_energy_with_fermi_level_at_valence_band_top_eV": {"0": 0.21, "-1": 0.21}, "formation_energy_with_fermi_level_in_mid_gap_eV": -0.01, "growth_for_these_energies": {"favours_the_defect": "most", "chemical_potentials_from_elements_at_0_K_eV": {"As": 0.0, "Te": -0.22}, "in_equilibrium_with": ["elemental As", "elemental Sb"]}}, "structure": {"cell": {"a": 4.284, "c": 30.999}, "sites": [["Sb", "6c", 0, 0, 0.3971], ["Te", "3a", 0, 0, 0], ["Te", "6c", 0, 0, 0.2148]], "relaxed_in": "r²SCAN+rVV10", "starting_structure": "a measured one from the Crystallography Open Database"}, "ground_state": {"method": "r²SCAN+rVV10", "program": "our DFT code", "energy_above_hull_meV_per_atom": 0, "magnetic_order": "none"}, "notes_on_the_results": {"notes": ["Charges from +1 to −1 were calculated, in a supercell of 50 atoms whose images lie 11.3 Å apart. There, at one mean-value k-point, away from Γ, VASP relaxed 20 defect structures with PBEsol, and then, with r²SCAN+rVV10, the best at each charge that the defect held. A relaxation stops, often at its first step in the second functional, once it is predicted to gain under 4 meV more in the first or 8 meV in the second, and that gain is counted. One that runs out of steps may have up to 50 meV left. The size correction (after Kumagai and Oba) uses a static permittivity of 26 to over 200 by axis, from our DFT code's perturbation theory with r²SCAN. That functional gives this crystal a direct gap of only 0.31 eV, so the permittivity is a rough one, from a coarse k-mesh that avoids the points of high symmetry. Each of two sites of Te had its own search through the charges. The numbers here are for the site Te2, on which the defect costs least in r²SCAN+rVV10, to within 0.05 eV, at a charge of −1.", "Aligned by the mean electrostatic potential, HSE06's valence-band top lies 0.12 eV below r²SCAN+rVV10's, and its conduction-band bottom 0.04 eV above r²SCAN+rVV10's, whose gap is 0.28 eV with the supercell's settings. These values leave out spin–orbit coupling, which narrows the ground state's gap by 0.20 eV. Unless it is said below, a deep level stays put while those edges move, so its depth changes by that edge's shift.", "With r²SCAN+rVV10, VASP also relaxed the states that are stable or nearly so in a larger supercell, of 95 atoms whose images lie 14.9 Å apart, and corrected them likewise. That changed their energies by −0.01 eV at −1. The results include those changes, while the structures and any other state's energy are the first cell's. Counting from the valence-band top, the first cell alone gave (0/−1) shallow, under 0.01 eV from the valence-band top by a hydrogen-like model.", "The level (0/−1) is shallow: no deeper state of its hole was found by a search that began in PBEsol, and a hydrogen-like model with a calculated band mass of 0.14 free-electron masses binds it by under 0.01 eV.", "At a charge of −1, it has 3 Sb at 2.73 to 2.76 Å, where Te had 3 Sb at 3.00 Å.", "The levels on the other site are only for information, and are from r²SCAN+rVV10's energies in the first supercell, counted from HSE06's valence-band top. On Te1 it costs 0.12 eV more in mid-gap, and has (0/−1) shallow, under 0.01 eV from the valence-band top by a hydrogen-like model.", "With the Fermi level at the valence-band top, the formation energy is 1.47 eV at a charge of +1. By these runs that charge is never stable, and in a larger cell the defect may not keep it.", "With the Fermi level less than 0.23 eV below the conduction-band bottom its energy is below zero, so it would form until it had pushed the Fermi level back.", "The remaining notes are on the crystal's structure and ground state.", "Learned potentials relaxed some other structures of this formula and put them higher, and DFT didn't calculate them, so one may still be lower."]}, "run_times": {"this_property": ["Our DFT code, r²SCAN single point, 2 runs (5 atoms): 3 s (64 k-points) and 5 s (338 k-points) on 4 vCPUs (AMD EPYC 9R45).", "Our DFT code, r²SCAN single point with band energies (5 atoms, 169 k-points, bands at 88 k-points): 3 s on 16 vCPUs (Intel Xeon).", "Our DFT code, r²SCAN single point with band energies, 4 runs (5 atoms): from 3 s (121 k-points, bands at 4 k-points) to 5 s (169 k-points, bands at 23 k-points) on 4 vCPUs, summing to 16 s.", "Our DFT code, HSE06 single point with band energies (5 atoms, 100 k-points, bands at 8 k-points): 64 s on 16 vCPUs (AMD EPYC).", "Our DFT code, r²SCAN DFPT permittivity and Born charges with their ground state (5 atoms, 50 k-points): 73 s on 4 vCPUs (AMD EPYC).", "Our DFT code, r²SCAN DFPT Γ-point phonons with their ground state (5 atoms, 50 k-points): 2.5 min on 4 vCPUs (AMD EPYC).", "pydefect, finite-size charge corrections, 19 runs: 2 to 3 s each on 4 vCPUs, summing to 51 s.", "Its runs, timed or not, include those on the perfect crystal, and any on an element, but not those behind its hull of competing phases."]}}